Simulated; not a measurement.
{"material": "amorphous Al₀.₈Sc₀.₂O₀.₉₁N₀.₃₉ on GaN", "family": "amorphous insulators on GaN and silicon carbide", "design": {"channel": "GaN", "host": "Al", "guest": "Sc", "share": 0.2, "nitrogen": 0.3}, "what": "one cell of amorphous Al₀.₈Sc₀.₂O₀.₉₁N₀.₃₉", "formula": "Al44Sc11N21O51", "method": "Quenched from the melt with the learned potential PET-MAD, which also gave the vibrations, and relaxed with its cell in r²SCAN (our DFT code). The gap with vibrations is from one snapshot, so its difference from the gap at rest is noisy. A gap is at Γ. It passes over one filled level for every 20 anions, and up to as many empty ones that are spread over fewer than ten atoms. The optical permittivity is from r²SCAN in VASP.", "check_against_measurements": {"summary": "Barriers for holes were compared with 18 photoemission values from three groups, mostly of simple oxides on GaN. A change of insulator within one group's values was 0.63 eV off, against 1.03 eV for predicting no change, but among the metal oxides alone it was hardly better than predicting no change. Barriers for electrons failed the same check (1.6 eV off, no better than no change), and oxynitrides, the interface's own dipole and the other properties are unchecked.", "properties": {"barrier for holes": {"bar": "missed, with an error in a change of 0.63 eV, where 0.5 was allowed and predicting no change gives 1.03", "least_change_taken_as_resolved": "0.65 eV"}}, "failed": {"barrier for electrons": "an error in a change of 1.63 eV, against a bar of 0.50 and 1.60 for predicting no change"}}, "known_limit": "Against 12 measured cases on GaN and SiC, ten of this method's conduction edges were within about 0.8 eV, as often high as low. MgO's was about 3 eV too low, and that of an oxide of Al and Ti 1.5 eV too high. So a change in the barrier for electrons between insulators was no better than predicting none.", "caveats": ["By our own rule, a cell is partly crystallised if its cations' strongest Bragg peak is over half a perfect crystal's. Glassy ones have 0.15 to 0.4 of it, and some lie between.", "The hybrid's gaps of these glasses can miss those of real films by about 2 eV either way. Silica's is 9.9 eV against a measured 8.9 (Afanas'ev and Stesmans, 2000), and MgO's barriers on GaN are 2.3 eV for holes and 0.1 for electrons, against a measured 1.2 and 2.8 (Supardan and colleagues, 2019)."], "quench_ps": 14.1, "partly_crystallised": false, "gap_ev": {"r2scan": 3.433, "hse06": 4.293, "dielectric_dependent_pbe0": 5.375, "dielectric_dependent_pbe0_with_vibrations": 5.289}, "cations": {"Al": {"anions_around": 4.205, "median_bond_angstrom": 1.823}, "Sc": {"anions_around": 5.364, "median_bond_angstrom": 2.129}}, "largest_force_left_ev_angstrom": 0.058, "structure_from_learned_potential": {"lattice_angstrom": [[11.525, 0.0, 0.0], [0.0, 11.525, 0.0], [0.0, 0.0, 11.525]], "sites_fractional": [["Al", 0.4213, 0.7808, 0.3916], ["N", 0.0848, 0.9891, 0.827], ["O", 0.1608, 0.6755, 0.2859], ["Sc", 0.0225, 0.5929, 0.6373], ["Al", 0.9703, 0.008, 0.9402], ["Al", 0.721, 0.0776, 0.9595], ["O", 0.6142, 0.1122, 0.8512], ["Al", 0.5117, 0.113, 0.079], ["O", 0.3462, 0.2892, 0.5475], ["O", 0.5493, 0.1882, 0.3261], ["N", 0.8508, 0.0744, 0.8555], ["N", 0.29, 0.9008, 0.6503], ["Al", 0.2232, 0.0306, 0.7452], ["O", 0.9781, 0.3796, 0.0197], ["Al", 0.3579, 0.5112, 0.0034], ["N", 0.495, 0.8628, 0.8036], ["Al", 0.4346, 0.4945, 0.7966], ["N", 0.1538, 0.0407, 0.2534], ["N", 0.6722, 0.647, 0.35], ["O", 0.0671, 0.4665, 0.2971], ["O", 0.1792, 0.6736, 0.5847], ["Al", 0.1482, 0.672, 0.9565], ["Sc", 0.2643, 0.539, 0.2681], ["O", 0.9822, 0.2364, 0.2433], ["O", 0.5088, 0.3855, 0.7195], ["N", 0.6405, 0.9361, 0.2722], ["O", 0.3263, 0.4418, 0.1337], ["O", 0.6084, 0.633, 0.7082], ["Sc", 0.6159, 0.3079, 0.1903], ["Al", 0.016, 0.0941, 0.1945], ["O", 0.1259, 0.2584, 0.4436], ["O", 0.8461, 0.6461, 0.6566], ["Al", 0.5348, 0.5652, 0.3509], ["Al", 0.4704, 0.0503, 0.827], ["Al", 0.6472, 0.1613, 0.4621], ["N", 0.9695, 0.4797, 0.7672], ["Al", 0.2683, 0.9489, 0.491], ["Al", 0.64, 0.8511, 0.1423], ["O", 0.263, 0.0989, 0.4763], ["O", 0.995, 0.7954, 0.2566], ["Al", 0.8082, 0.5167, 0.7321], ["O", 0.2613, 0.8482, 0.1681], ["N", 0.3751, 0.9286, 0.3679], ["Al", 0.5965, 0.4187, 0.5911], ["Al", 0.0774, 0.7594, 0.5011], ["Al", 0.0677, 0.2526, 0.9946], ["O", 0.9534, 0.2509, 0.6651], ["O", 0.431, 0.0497, 0.1919], ["Al", 0.2003, 0.1629, 0.349], ["N", 0.2853, 0.6498, 0.0297], ["Al", 0.0108, 0.1354, 0.7591], ["O", 0.304, 0.2488, 0.2768], ["Al", 0.0495, 0.8467, 0.7721], ["O", 0.2891, 0.4564, 0.4091], ["O", 0.8833, 0.01, 0.2145], ["N", 0.3365, 0.1443, 0.7935], ["N", 0.5034, 0.5152, 0.5036], ["Sc", 0.8016, 0.6198, 0.4774], ["O", 0.7658, 0.1463, 0.3565], ["Al", 0.3254, 0.2899, 0.131], ["O", 0.9036, 0.3378, 0.4477], ["Al", 0.8485, 0.8039, 0.6486], ["O", 0.4682, 0.2592, 0.0852], ["O", 0.0143, 0.1167, 0.0441], ["O", 0.2128, 0.3382, 0.6942], ["Al", 0.896, 0.8641, 0.1712], ["Al", 0.5105, 0.0248, 0.3293], ["O", 0.7506, 0.1679, 0.5835], ["Al", 0.6489, 0.5772, 0.9558], ["Al", 0.7339, 0.06, 0.2305], ["O", 0.7821, 0.5226, 0.8871], ["O", 0.5874, 0.0216, 0.4693], ["Sc", 0.282, 0.4732, 0.5785], ["O", 0.0895, 0.4475, 0.5685], ["N", 0.4103, 0.6638, 0.2849], ["O", 0.1584, 0.7392, 0.8132], ["O", 0.5667, 0.2796, 0.5243], ["N", 0.494, 0.7853, 0.534], ["O", 0.9412, 0.8844, 0.0276], ["N", 0.7517, 0.4307, 0.6136], ["O", 0.9068, 0.8069, 0.8069], ["O", 0.8127, 0.795, 0.4922], ["O", 0.4531, 0.0137, 0.9766], ["Sc", 0.7181, 0.0527, 0.7162], ["Al", 0.3025, 0.9825, 0.2282], ["N", 0.3642, 0.6018, 0.6994], ["Al", 0.8574, 0.2587, 0.3277], ["Al", 0.2084, 0.217, 0.5716], ["Al", 0.3671, 0.735, 0.1388], ["O", 0.154, 0.8641, 0.4251], ["O", 0.22, 0.2568, 0.0258], ["O", 0.3231, 0.4177, 0.8822], ["Al", 0.7438, 0.6258, 0.2122], ["Al", 0.0563, 0.3555, 0.7224], ["O", 0.5012, 0.535, 0.9321], ["O", 0.6765, 0.7231, 0.9105], ["O", 0.503, 0.7957, 0.0867], ["O", 0.7841, 0.3537, 0.2339], ["O", 0.6771, 0.5505, 0.1004], ["Sc", 0.4325, 0.3289, 0.3961], ["O", 0.0093, 0.8227, 0.6239], ["Sc", 0.454, 0.224, 0.6644], ["Sc", 0.9379, 0.4191, 0.1817], ["Al", 0.2496, 0.2747, 0.8515], ["Al", 0.9435, 0.4976, 0.9211], ["O", 0.5274, 0.4253, 0.2824], ["N", 0.9992, 0.6321, 0.9837], ["Al", 0.5258, 0.8763, 0.9555], ["N", 0.0868, 0.2504, 0.8437], ["Al", 0.8339, 0.298, 0.5861], ["O", 0.5055, 0.0518, 0.6694], ["Al", 0.6301, 0.7745, 0.7685], ["Al", 0.4583, 0.9018, 0.6503], ["Al", 0.0524, 0.3906, 0.4324], ["Al", 0.0135, 0.6298, 0.3049], ["N", 0.7112, 0.88, 0.6768], ["N", 0.6735, 0.1408, 0.1033], ["O", 0.7743, 0.7693, 0.1436], ["O", 0.8884, 0.5796, 0.2293], ["O", 0.6673, 0.929, 0.0074], ["Al", 0.1434, 0.8309, 0.2718], ["N", 0.9815, 0.6376, 0.4591], ["Sc", 0.6602, 0.8588, 0.4625], ["O", 0.1296, 0.1119, 0.6512], ["Al", 0.4946, 0.6385, 0.6048], ["Al", 0.2692, 0.7334, 0.697], ["Sc", 0.8588, 0.743, 0.9545]]}, "structure_after_r2scan": {"lattice_angstrom": [[11.297, -0.156, 0.01], [-0.156, 11.474, 0.07], [0.01, 0.07, 11.807]], "sites_fractional": [["Al", 0.4094, 0.7751, 0.3925], ["N", 0.0899, 0.9882, 0.8287], ["O", 0.1615, 0.6781, 0.2916], ["Sc", 0.0239, 0.5868, 0.6282], ["Al", 0.9776, 0.0066, 0.9418], ["Al", 0.7252, 0.0837, 0.9594], ["O", 0.6199, 0.1189, 0.8515], ["Al", 0.5145, 0.1237, 0.0826], ["O", 0.3512, 0.283, 0.5434], ["O", 0.5338, 0.1722, 0.347], ["N", 0.8579, 0.0754, 0.8574], ["N", 0.2978, 0.9051, 0.646], ["Al", 0.227, 0.0289, 0.742], ["O", 0.9836, 0.3767, 0.0187], ["Al", 0.3533, 0.5117, 0.999], ["N", 0.4873, 0.8706, 0.8128], ["Al", 0.4431, 0.5102, 0.7914], ["N", 0.1508, 0.0379, 0.2536], ["N", 0.6773, 0.6495, 0.3447], ["O", 0.0686, 0.4679, 0.3035], ["O", 0.1616, 0.6949, 0.5874], ["Al", 0.151, 0.6768, 0.9504], ["Sc", 0.2609, 0.5355, 0.2726], ["O", 0.9839, 0.2365, 0.2434], ["O", 0.5027, 0.3921, 0.7123], ["N", 0.6392, 0.9357, 0.2655], ["O", 0.3239, 0.4468, 0.1325], ["O", 0.5808, 0.6307, 0.729], ["Sc", 0.6279, 0.3507, 0.1628], ["Al", 0.0158, 0.0955, 0.1913], ["O", 0.1251, 0.2552, 0.4433], ["O", 0.8422, 0.6415, 0.6628], ["Al", 0.5352, 0.5652, 0.3526], ["Al", 0.4736, 0.0539, 0.8272], ["Al", 0.645, 0.1502, 0.4649], ["N", 0.9782, 0.4787, 0.7683], ["Al", 0.2683, 0.948, 0.4908], ["Al", 0.6383, 0.8521, 0.1373], ["O", 0.2607, 0.0974, 0.4719], ["O", 0.9893, 0.7965, 0.2601], ["Al", 0.8161, 0.507, 0.7369], ["O", 0.2568, 0.8481, 0.1688], ["N", 0.3688, 0.9238, 0.3646], ["Al", 0.6002, 0.4175, 0.5893], ["Al", 0.0557, 0.7754, 0.5071], ["Al", 0.0732, 0.252, 0.9911], ["O", 0.9548, 0.2494, 0.6672], ["O", 0.4338, 0.0504, 0.1908], ["Al", 0.1963, 0.1606, 0.3481], ["N", 0.2868, 0.6525, 0.0245], ["Al", 0.0107, 0.1324, 0.7627], ["O", 0.301, 0.2498, 0.2736], ["Al", 0.0465, 0.8489, 0.7693], ["O", 0.2971, 0.454, 0.4087], ["O", 0.8798, 0.0099, 0.2084], ["N", 0.3414, 0.146, 0.7885], ["N", 0.5149, 0.5207, 0.5055], ["Sc", 0.792, 0.6173, 0.4861], ["O", 0.7598, 0.1471, 0.3525], ["Al", 0.326, 0.2942, 0.1317], ["O", 0.9024, 0.3342, 0.4482], ["Al", 0.8363, 0.8004, 0.6602], ["O", 0.4735, 0.2705, 0.0897], ["O", 0.019, 0.1161, 0.0442], ["O", 0.2161, 0.3328, 0.6873], ["Al", 0.8958, 0.8638, 0.1688], ["Al", 0.5078, 0.0177, 0.3303], ["O", 0.7535, 0.1573, 0.5803], ["Al", 0.6532, 0.5671, 0.9579], ["Al", 0.7319, 0.0663, 0.2254], ["O", 0.7825, 0.5084, 0.888], ["O", 0.5901, 0.0035, 0.4692], ["Sc", 0.2962, 0.4596, 0.5762], ["O", 0.0959, 0.4485, 0.5631], ["N", 0.4107, 0.6619, 0.2846], ["O", 0.1593, 0.745, 0.8104], ["O", 0.575, 0.2779, 0.5255], ["N", 0.4907, 0.7828, 0.5295], ["O", 0.9471, 0.8825, 0.0296], ["N", 0.7575, 0.4259, 0.6182], ["O", 0.9051, 0.8011, 0.8103], ["O", 0.7956, 0.7909, 0.5085], ["O", 0.4512, 0.0294, 0.9774], ["Sc", 0.7186, 0.0492, 0.7201], ["Al", 0.301, 0.9834, 0.2253], ["N", 0.3526, 0.6015, 0.6895], ["Al", 0.8568, 0.2607, 0.3268], ["Al", 0.2071, 0.2115, 0.5678], ["Al", 0.3606, 0.7343, 0.1399], ["O", 0.1446, 0.8696, 0.4276], ["O", 0.2264, 0.2568, 0.0241], ["O", 0.3214, 0.4236, 0.8759], ["Al", 0.7475, 0.6218, 0.2102], ["Al", 0.0608, 0.3529, 0.7241], ["O", 0.5029, 0.5302, 0.9344], ["O", 0.6809, 0.7139, 0.9191], ["O", 0.4971, 0.7997, 0.0864], ["O", 0.7915, 0.3599, 0.2334], ["O", 0.6788, 0.5302, 0.1028], ["Sc", 0.4385, 0.3127, 0.3906], ["O", 0.9926, 0.8434, 0.6254], ["Sc", 0.4584, 0.2252, 0.6637], ["Sc", 0.9499, 0.4211, 0.1778], ["Al", 0.2554, 0.2765, 0.8455], ["Al", 0.9503, 0.493, 0.9195], ["O", 0.5363, 0.4234, 0.2862], ["N", 0.0015, 0.6285, 0.9817], ["Al", 0.5126, 0.8892, 0.9623], ["N", 0.0909, 0.25, 0.8431], ["Al", 0.8355, 0.2915, 0.5848], ["O", 0.5189, 0.0559, 0.6721], ["Al", 0.6188, 0.7716, 0.7891], ["Al", 0.474, 0.9042, 0.6483], ["Al", 0.0545, 0.3877, 0.4337], ["Al", 0.0106, 0.6329, 0.31], ["N", 0.7019, 0.8753, 0.699], ["N", 0.6789, 0.1517, 0.1], ["O", 0.7709, 0.7657, 0.1391], ["O", 0.8951, 0.5799, 0.2207], ["O", 0.6642, 0.9342, 0.0073], ["Al", 0.1408, 0.8349, 0.2778], ["N", 0.9704, 0.642, 0.4598], ["Sc", 0.6571, 0.8462, 0.4353], ["O", 0.1293, 0.1084, 0.6521], ["Al", 0.4911, 0.6405, 0.604], ["Al", 0.2659, 0.7384, 0.6915], ["Sc", 0.8637, 0.7401, 0.9573]]}, "run_times": ["r²SCAN and HSE06 on the channel's crystal in our DFT code (4 atoms): 11 s on 16 vCPUs (Intel Xeon).", "melt, quench and vibrations of the glass with PET-MAD, 6 runs (127 atoms): 2,726 to 3,466 s each on 4 vCPUs (AMD EPYC).", "r²SCAN relaxation of the glass in our DFT code, 6 runs (127 atoms): 170 to 368 s each on 16 vCPUs (Intel Xeon).", "levels of the glass in our DFT code, once with HSE06 and twice with dielectric-dependent PBE0, 6 runs (127 atoms): 301 to 495 s each on 16 vCPUs (Intel Xeon).", "melt and quench of the insulator on the channel with PET-MAD, 10 runs (314 atoms): 1,390 to 2,161 s each on 16 vCPUs (AMD EPYC).", "r²SCAN relaxation of the stack in our DFT code, 10 runs (404 atoms): 426 to 884 s each on 16 vCPUs (Intel Xeon)."]}